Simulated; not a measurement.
{"formula": "CaPd3Zn2", "space_group": "P6/mmm", "property": "optical response and colour of a metal", "method": {"name": "r²SCAN", "program": "dft", "known_error": "In our tests on 21 metals, its reflectance near 633 nm missed the measured one by 4 percentage points in the median, but by 19 to 28 in copper, TiN and AuAl₂, and in an earlier test by 38 in VN."}, "notes": ["The spectrum is that of independent particles, without local fields or spin–orbit coupling. The free electrons' damping isn't calculated, but taken as 0.1 eV. The transitions between bands are smeared by 0.1 eV, and their lifetimes, which would smooth peaks and dips, are left out.", "A reflectance is a flat surface's at normal incidence, and the colour is that of its mirror reflection in daylight. They and ε are means over polarisations. The film is free-standing and has that mean ε, and the sunlight is AM1.5G. The sphere is far smaller than the wavelength, and a value for a range is a mean over photon energy. The dip is the lowest clear local minimum from 390 to 750 nm, and its place is only rough.", "The lowest plasmon is taken as the first energy at which ε₁ rises through zero with an ε₂ under 2, or under 5 if that zero is sharp. The strongest peak of energy loss can lie far higher."], "values": {"unscreened_plasma_energy_of_free_electrons_eV": 5.54, "least_unscreened_plasma_energy_over_polarisations_eV": 3.76, "polarisation_of_plasmon_and_onset": "along c", "lowest_plasmon_eV": 7.68, "interband_onset_eV": null, "reflectance_percent": {"450 nm": 61, "550 nm": 64, "633 nm": 58, "650 nm": 58}, "permittivity_at_633_nm": {"ε1": -5.4, "ε2": 19}, "dip_in_reflectance": {"wavelength_nm": 650, "reflectance_percent": 58}, "interband_ε2": {"0.5 eV": 19, "0.75 eV": 9.1, "1 eV": 11, "1.25 eV": 30, "1.5 eV": 23, "2 eV": 19, "3 eV": 6.5, "5 eV": 4.4}, "plasmonic_quality_−ε1/ε2_at_633_nm": 0.28, "colour_CIELAB": {"L*": 83, "a*": -4, "b*": 2, "C*": 5}, "sunlight_absorbed_by_an_opaque_piece_percent": 35, "daylight_through_a_10_nm_film_percent": 24, "width_of_hyperbolic_range_eV": 0.22, "absorption_of_a_small_sphere_in_water_um2_per_um3": {"400 to 700 nm": 22, "700 to 1350 nm": 4.0}, "mean_interband_ε2_from_800_to_2500_nm": 18}, "structure": {"cell": {"a": 5.577, "c": 3.927}, "sites": [["Ca", "1a", 0, 0, 0], ["Pd", "3g", 0.5, 0, 0.5], ["Zn", "2c", "1/3", "2/3", 0]], "relaxed_in": "r²SCAN", "starting_structure": "a calculated one from the Alexandria database"}, "ground_state": {"method": "r²SCAN", "program": "dft", "energy_above_hull_meV_per_atom": 9, "magnetic_order": "none"}, "notes_on_the_results": {"notes": ["The free electrons' plasma energy is 5.54 eV (3.8 across c and 8.0 along c). The plasmon is given for light polarised along c, where the crystal conducts best. With the transitions between bands, the lowest plasmon lies at 7.68 eV, where that polarisation's ε₁ rises through zero and ε₂, with the free electrons' part, is 1.4. By axis, the lowest plasmons are: none under 8 eV (a zero at 0.73 eV is too damped) across c and 7.68 eV along c.", "Up to 8 eV, the mean ε₂ of the transitions between bands has a local peak of 30 at 1.3 eV. For light polarised along c, the ε₂ of the transitions between bands is already over 1 at 0.3 eV, the lowest energy that is looked at, so no onset is given. A clear window, in which it stays under 1 just above the plasmon, is looked for only where the plasmon lies under 5 eV.", "At 633 nm, by axis, ε is −7.5 + 21i across c and −1.3 + 15i along c. Depending on the polarisation, it reflects 62% across c and 51% along c, a contrast of 11 points.", "The absorption of a small sphere of it in water has no strong, clear peak between 0.5 and 5 eV, but rises to 93 μm² per μm³ by 5 eV. The sphere's plasmon needs ε₁ near −3.5 and a small ε₂.", "From 0.88 eV to 1.10 eV the crystal is hyperbolic: ε₁ is negative for one polarisation and positive for another, and in both larger in size than ε₂. The loss matters least at 1.00 eV, where ε is 24 + 16i across c and −62 + 9.6i along c. Its lower end is set by the positive ε₁, and just beyond it ε is 12 + 12i across c. Its upper end is set by the positive ε₁, and just beyond it ε is 29 + 31i across c."]}, "run_times": {"this_property": ["r²SCAN single point with independent-particle optics (6 atoms, 704 k-points, 52 empty bands): 15 min on 4 vCPUs (AMD EPYC)."]}}